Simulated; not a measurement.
{"material": "amorphous SiO₂/largely crystalline HfO₂ with an oxide layer of 75% Te and 25% Zr", "family": "dipole layers between amorphous silica and largely crystalline hafnia", "design": {"dopant": "Te", "codopant": "Zr", "share": 25}, "added_cations_1e14_per_cm2": {"Te": 5.44, "Zr": 1.81}, "method": "Learned potentials made this structure. NEP89 quenched the two films, and PET-MAD relaxed them, and then, with every mass set to 25 u, melted the middle of the stack at 5000 K, held it at 3200 K for 4.5 ps, cooled it to 1400 K in 9 ps and then to 100 K, and relaxed it. r²SCAN at 500 eV (PAW, Γ point, dipole correction) then relaxed it for up to 12 steps, towards 0.12 eV/Å. Atoms tagged 0 stayed where the potentials put them, and those tagged 2 moved as one body. The undoped stacks' and crystalline oxides' values were calculated beforehand in the DFT code, with the same PAW files. A threshold shift is the vacuum step of a blank, which is the same stack with a layer of HfO₂, less this stack's.", "check_against_measurements": "This method missed its check: for six elements, differences between mean shifts were 0.32 V off, where 0.25 was allowed and predicting no change gives 0.44. That supports a large change's direction, and not its size. The other quantities are unchecked. No measured shift was compared for Te. No measured shift was compared for Zr.", "limits": "There is no silicon channel, gate metal or fixed charge, and the layer was put at the interface by hand. The potentials have no explicit long-range electrostatics. PET-MAD's energies favour large dipoles more than r²SCAN's do, so it probably exaggerates differences between layers. The slab's free faces can set its gap. The melt's height is fixed by an assumed volume for each oxide, which the added thickness mostly repeats.", "note": "This is one small glass. Its step scatters from glass to glass by 0.6 to 1.2 V, depending on the layer, so only the mean of many is a prediction. A state's shares are as the DFT code divides it among the atoms, and another division would give other shares.", "zero_of_the_shifts": "The blank only adds HfO₂ to HfO₂, which should shift nothing, yet its vacuum step lies 0.26 ± 0.05 V from that of the stack with no layer, for an unknown cause. So the zero of these shifts is unsure by about that much, and those from the blank were mostly more negative than the measured ones.", "threshold_shift_of_all_cells_V": {"mean": -0.697, "standard_error": 0.067, "cells": 126, "mean_from_the_stack_with_no_layer": -0.439}, "r2SCAN": {"vacuum_step_hafnia_less_silica_eV": -1.24, "slab_gap_eV": 3.406, "highest_filled_state_shares": {"Si": 0.01, "O": 0.77, "Hf": 0.01, "Te": 0.2, "Zr": 0.0}, "lowest_empty_state_shares": {"Si": 0.02, "O": 0.43, "Hf": 0.03, "Te": 0.51, "Zr": 0.01}, "threshold_shift_V": -0.902, "largest_force_left_eV_per_angstrom": 0.124, "dopants": {"Te": {"effective_coordination_number": 3.61, "oxygen_bond_angstrom": 1.955, "share_of_its_oxygens_on_Si": 0.3, "share_of_its_oxygens_on_Hf": 0.5}, "Zr": {"effective_coordination_number": 4.87, "oxygen_bond_angstrom": 2.037, "share_of_its_oxygens_on_Si": 0.5, "share_of_its_oxygens_on_Hf": 0.4}}, "Si_O_Si_bridges": 42, "oxygens_on_one_Si": 12, "O_O_bonds": 0}, "structure_from_the_learned_potentials": {"cell_angstrom": [10.5, 10.5, 30.0], "elements": "Si Si O O O Si O Si Si O O Si O O Si O O O O O O Si O O Si Si Si Si O O O Si O O O O Si O Si O O O O O Si O O O Si O O Si O Si O O Si O O O Si O Si O O O O O Si O Si O Hf O Hf O O O O O O O O O Hf Hf Hf Hf O O O O O O O Hf Hf Hf O O O O O Hf Hf O O O O Hf O Hf O O O Hf O Hf Hf O Hf O O Hf O O O O Hf Hf Hf O Hf O O O O O Hf O Hf O O O Te O O O O O Te O O O O Zr Te O Te O O Te O Zr O O Te O", "tags": "110100111011100001001011010000100110001000000011011111000101111100111011111111111121212121222112112221222221222212122122121212212121112121111222111111111111111111111111", "positions_angstrom": [[9.34, 2.913, 14.583], [5.851, 7.604, 9.655], [6.332, 1.3, 5.299], [5.53, 2.061, 12.578], [5.314, 8.679, 8.507], [4.929, 1.329, 6.153], [2.56, 2.789, 17.157], [7.812, 3.952, 10.636], [0.391, 8.646, 12.102], [9.841, 3.925, 7.026], [6.236, 4.179, 10.903], [8.867, 1.343, 11.948], [1.204, 3.68, 11.551], [1.359, 10.039, 5.546], [8.41, 9.022, 7.493], [3.289, 8.158, 5.726], [5.456, 6.79, 6.522], [5.464, 4.601, 13.288], [3.045, 9.826, 7.739], [9.927, 9.384, 7.064], [4.591, 6.697, 10.129], [8.284, 3.799, 7.488], [2.178, 1.397, 10.431], [10.303, 1.432, 11.207], [10.483, 0.13, 6.191], [7.709, 5.289, 15.212], [7.74, 1.018, 6.073], [6.879, 6.454, 7.217], [4.402, 2.863, 6.233], [0.426, 1.409, 7.061], [7.996, 9.916, 14.679], [3.821, 6.833, 6.505], [3.861, 0.31, 5.463], [6.172, 5.71, 15.503], [10.31, 4.04, 13.946], [8.003, 7.577, 6.888], [0.567, 2.962, 7.452], [3.082, 6.84, 7.983], [0.92, 2.391, 10.545], [7.867, 2.301, 7.06], [8.279, 9.181, 9.085], [9.19, 0.723, 5.32], [6.716, 6.516, 8.836], [3.444, 5.372, 5.879], [4.472, 10.071, 8.512], [1.948, 3.514, 6.878], [8.793, 5.033, 11.307], [4.047, 10.24, 10.099], [2.856, 9.693, 6.108], [9.984, 2.373, 15.978], [5.935, 0.202, 16.508], [3.537, 5.856, 9.191], [6.767, 8.251, 10.848], [4.642, 1.047, 13.493], [8.104, 3.951, 9.08], [0.556, 2.949, 9.07], [3.469, 4.04, 6.828], [0.661, 7.126, 12.618], [7.447, 10.14, 6.855], [3.796, 3.583, 11.406], [5.272, 3.569, 12.036], [1.688, 9.383, 11.366], [2.568, 4.616, 11.624], [2.847, 5.428, 12.984], [3.98, 4.497, 8.333], [5.157, 0.792, 7.686], [2.388, 5.496, 10.257], [8.001, 2.492, 11.258], [2.806, 0.079, 11.131], [7.414, 4.981, 6.792], [8.195, 9.078, 10.689], [9.588, 8.37, 11.117], [7.525, 6.512, 20.59], [7.401, 8.004, 19.108], [7.702, 1.305, 20.589], [7.287, 5.296, 18.777], [9.328, 0.053, 20.261], [0.647, 2.699, 18.898], [9.036, 9.5, 17.126], [9.357, 2.419, 21.098], [8.621, 5.702, 16.499], [4.204, 2.45, 19.044], [2.32, 9.512, 24.692], [5.746, 7.817, 21.039], [2.318, 2.828, 23.167], [2.481, 3.664, 19.142], [5.817, 8.077, 23.172], [9.223, 8.939, 18.98], [4.068, 6.674, 22.686], [5.878, 2.596, 20.988], [9.319, 9.509, 24.697], [7.567, 9.196, 22.88], [2.317, 1.452, 24.639], [9.145, 7.825, 21.069], [5.833, 5.301, 20.809], [4.07, 0.163, 24.264], [2.398, 9.14, 19.268], [4.236, 1.542, 16.914], [2.318, 6.703, 24.642], [0.568, 9.196, 22.876], [0.571, 6.675, 22.685], [7.182, 0.141, 18.78], [0.568, 3.946, 22.874], [5.818, 2.829, 23.167], [7.569, 0.162, 24.265], [2.316, 4.261, 24.693], [7.566, 6.676, 22.686], [1.909, 5.399, 20.025], [4.067, 1.425, 22.683], [7.568, 5.412, 24.265], [0.57, 1.424, 22.681], [9.318, 2.828, 23.166], [9.264, 5.305, 20.453], [5.819, 4.257, 24.696], [5.82, 0.024, 20.88], [4.068, 5.412, 24.268], [7.569, 1.424, 22.682], [5.732, 9.142, 19.437], [0.569, 5.412, 24.264], [9.318, 6.699, 24.64], [0.532, 1.308, 20.452], [4.068, 3.946, 22.879], [2.431, 7.756, 21.017], [9.318, 8.078, 23.171], [2.353, 0.086, 20.757], [4.071, 9.199, 22.875], [9.318, 1.448, 24.635], [3.378, 0.498, 12.61], [2.319, 8.079, 23.17], [4.102, 1.142, 20.606], [0.569, 0.163, 24.263], [4.145, 10.446, 18.798], [4.031, 6.438, 20.491], [2.657, 0.345, 16.444], [5.818, 9.506, 24.701], [4.28, 1.751, 14.898], [9.319, 4.259, 24.694], [2.38, 2.646, 20.922], [5.859, 3.842, 19.346], [9.035, 1.719, 13.52], [0.397, 6.664, 20.552], [5.819, 1.446, 24.634], [7.569, 3.946, 22.877], [5.815, 6.698, 24.642], [7.385, 1.358, 17.26], [0.572, 8.434, 19.603], [10.401, 9.545, 13.349], [7.92, 3.672, 14.954], [9.869, 6.746, 18.528], [8.124, 10.454, 11.544], [5.972, 8.932, 15.083], [4.125, 7.887, 19.09], [0.486, 10.318, 15.703], [1.961, 8.361, 17.322], [8.388, 6.143, 13.992], [0.933, 1.496, 17.072], [9.577, 9.076, 15.188], [0.958, 0.224, 18.635], [4.448, 5.769, 14.385], [4.152, 4.955, 18.986], [5.508, 10.162, 13.747], [2.356, 9.118, 15.691], [4.981, 7.472, 13.752], [9.886, 5.596, 12.816], [7.653, 2.59, 18.987], [5.942, 2.683, 17.23], [9.121, 5.022, 18.265], [4.276, 8.798, 16.041]]}, "structure_after_r2SCAN": {"cell_angstrom": [10.5, 10.5, 30.0], "elements": "Si Si O O O Si O Si Si O O Si O O Si O O O O O O Si O O Si Si Si Si O O O Si O O O O Si O Si O O O O O Si O O O Si O O Si O Si O O Si O O O Si O Si O O O O O Si O Si O Hf O Hf O O O O O O O O O Hf Hf Hf Hf O O O O O O O Hf Hf Hf O O O O O Hf Hf O O O O Hf O Hf O O O Hf O Hf Hf O Hf O O Hf O O O O Hf Hf Hf O Hf O O O O O Hf O Hf O O O Te O O O O O Te O O O O Zr Te O Te O O Te O Zr O O Te O", "tags": "110100111011100001001011010000100110001000000011011111000101111100111011111111111121212121222112112221222221222212122122121212212121112121111222111111111111111111111111", "positions_angstrom": [[9.253, 2.708, 14.569], [5.814, 7.578, 9.643], [6.332, 1.3, 5.299], [5.397, 1.827, 12.31], [5.314, 8.679, 8.507], [4.929, 1.329, 6.153], [2.33, 2.516, 16.995], [7.77, 3.812, 10.618], [0.351, 8.464, 12.005], [9.841, 3.925, 7.026], [6.2, 4.083, 10.875], [8.804, 1.228, 11.886], [1.164, 3.606, 11.537], [1.359, 10.039, 5.546], [8.41, 9.022, 7.493], [3.289, 8.158, 5.726], [5.456, 6.79, 6.522], [5.327, 4.284, 13.263], [3.045, 9.826, 7.739], [9.927, 9.384, 7.064], [4.564, 6.664, 10.126], [8.284, 3.799, 7.488], [2.089, 1.287, 10.352], [10.24, 1.391, 11.169], [10.483, 0.13, 6.191], [7.642, 5.091, 15.125], [7.74, 1.018, 6.073], [6.879, 6.454, 7.217], [4.402, 2.863, 6.233], [0.426, 1.409, 7.061], [7.95, 9.679, 14.623], [3.821, 6.833, 6.505], [3.861, 0.31, 5.463], [6.11, 5.591, 15.32], [10.295, 3.825, 14.015], [8.003, 7.577, 6.888], [0.567, 2.962, 7.452], [3.082, 6.84, 7.983], [0.87, 2.321, 10.516], [7.867, 2.301, 7.06], [8.279, 9.181, 9.085], [9.19, 0.723, 5.32], [6.716, 6.516, 8.836], [3.444, 5.372, 5.879], [4.472, 10.071, 8.512], [1.948, 3.514, 6.878], [8.787, 4.788, 11.384], [4.01, 10.19, 10.083], [2.856, 9.693, 6.108], [9.812, 2.061, 15.95], [5.584, -0.035, 16.367], [3.512, 5.843, 9.178], [6.725, 8.191, 10.846], [4.512, 0.854, 13.264], [8.104, 3.951, 9.08], [0.556, 2.949, 9.07], [3.469, 4.04, 6.828], [0.642, 6.958, 12.564], [7.447, 10.14, 6.855], [3.735, 3.502, 11.238], [5.189, 3.388, 11.907], [1.596, 9.206, 11.181], [2.527, 4.534, 11.524], [2.821, 5.301, 12.906], [3.98, 4.497, 8.333], [5.157, 0.792, 7.686], [2.33, 5.467, 10.207], [7.889, 2.305, 11.139], [2.679, -0.066, 11.013], [7.414, 4.981, 6.792], [8.169, 8.96, 10.67], [9.521, 8.17, 11.07], [7.336, 5.872, 20.472], [7.228, 7.341, 18.988], [7.502, 0.611, 20.469], [7.12, 4.652, 18.671], [9.145, -0.558, 20.042], [0.458, 2.191, 18.802], [8.97, 8.861, 16.955], [9.137, 1.766, 20.972], [8.442, 5.41, 16.494], [4.005, 1.819, 18.843], [2.118, 8.862, 24.568], [5.564, 7.184, 20.924], [2.116, 2.178, 23.042], [2.299, 3.11, 19.066], [5.615, 7.427, 23.048], [9.026, 8.294, 18.795], [3.866, 6.024, 22.562], [5.644, 1.962, 20.863], [9.117, 8.858, 24.572], [7.365, 8.546, 22.755], [2.115, 0.802, 24.514], [8.964, 7.191, 20.947], [5.639, 4.678, 20.694], [3.868, -0.487, 24.139], [2.23, 8.573, 19.171], [4.072, 1.485, 16.548], [2.116, 6.053, 24.517], [0.366, 8.546, 22.752], [0.369, 6.025, 22.561], [6.975, -0.534, 18.549], [0.366, 3.296, 22.749], [5.616, 2.179, 23.042], [7.367, -0.488, 24.14], [2.114, 3.611, 24.569], [7.364, 6.026, 22.561], [1.778, 4.821, 19.981], [3.865, 0.775, 22.558], [7.366, 4.762, 24.141], [0.368, 0.774, 22.556], [9.116, 2.178, 23.042], [9.104, 4.707, 20.261], [5.617, 3.607, 24.571], [5.695, -0.603, 20.773], [3.866, 4.762, 24.143], [7.367, 0.774, 22.558], [5.545, 8.5, 19.338], [0.367, 4.762, 24.14], [9.116, 6.049, 24.515], [0.351, 0.711, 20.316], [3.866, 3.296, 22.754], [2.224, 7.158, 20.898], [9.116, 7.428, 23.046], [2.122, -0.51, 20.682], [3.869, 8.548, 22.751], [9.116, 0.798, 24.511], [3.186, 0.304, 12.517], [2.117, 7.429, 23.045], [3.917, 0.525, 20.47], [0.367, -0.487, 24.138], [3.958, 9.733, 18.875], [3.824, 5.813, 20.371], [2.652, 0.031, 16.345], [5.616, 8.856, 24.576], [4.117, 1.676, 14.594], [9.117, 3.609, 24.569], [2.219, 2.034, 20.802], [5.662, 3.232, 19.237], [8.946, 1.571, 13.454], [0.239, 6.123, 20.424], [5.617, 0.796, 24.509], [7.367, 3.296, 22.752], [5.613, 6.048, 24.517], [7.132, 0.851, 17.15], [0.381, 7.91, 19.478], [10.407, 9.402, 13.237], [7.822, 3.482, 14.842], [9.801, 6.16, 18.428], [8.123, 10.31, 11.546], [5.773, 8.604, 14.82], [3.935, 7.221, 18.966], [0.383, 9.984, 15.66], [1.864, 7.976, 17.149], [8.408, 5.954, 13.962], [0.785, 1.104, 16.98], [9.495, 8.76, 15.012], [0.881, -0.24, 18.494], [4.371, 5.548, 14.278], [3.975, 4.346, 18.865], [5.335, 9.969, 13.613], [2.252, 8.826, 15.58], [4.911, 7.226, 13.517], [9.93, 5.37, 12.83], [7.384, 1.901, 18.879], [5.831, 2.401, 17.072], [8.959, 4.482, 18.13], [4.165, 8.349, 15.841]]}, "run_times": ["melt and quench of 2 cells with the learned potential PET-MAD, 64 runs (168 atoms): 2,189 to 7,628 s each on 4 vCPUs (AMD EPYC, Intel Xeon).", "r²SCAN relaxation, 128 runs (168 atoms): 124 to 956 s each on 16 vCPUs (AMD EPYC, Intel Xeon).", "HSE06 single point, 3 runs (168 atoms): 392 to 545 s each on 16 vCPUs (AMD EPYC)."]}